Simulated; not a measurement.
{"formula": "C4H6CdClN2O4P", "space_group": "P-1", "property": "lattice thermal conductivity", "of": {"temperature_K": 600}, "method": {"name": "the phonons' Boltzmann equation with three-phonon, four-phonon and isotope scattering, and wave-like tunnelling between branches, on forces from r²SCAN+rVV10", "program": "The DFT code, phono3py 4.13 and FourPhonon 1.3, with our own scripts for the force constants", "known_error": "In our tests near 300 K, some in PBEsol, crystals that were too anharmonic for this method or had imaginary modes came out at 0.3 to 4 times the measured value."}, "notes": ["Wavevectors q are in the reciprocal axes of the conventional cell.", "The remaining notes are on the crystal's structure and ground state.", "The gap in r²SCAN+rVV10 is typically 20 to 30% too narrow, by our tests."], "caution": "Some of these results are doubtful; see the notes after them.", "structure": {"cell": {"a": 5.633, "b": 6.894, "c": 11.432, "alpha": 78.14, "beta": 76.51, "gamma": 72.62}, "sites": [["Cd", "2i", 0.0014, 0.4657, 0.1793], ["C", "2i", 0.3172, 0.0641, 0.74], ["C", "2i", 0.3094, 0.9882, 0.1395], ["C", "2i", 0.4823, 0.1131, 0.2611], ["C", "2i", 0.4923, 0.1885, 0.8599], ["P", "2i", 0.4611, 0.3178, 0.3444], ["O", "2i", 0.0825, 0.7863, 0.4516], ["O", "2i", 0.2759, 0.6617, 0.6649], ["O", "2i", 0.2666, 0.5023, 0.2945], ["O", "2i", 0.3668, 0.2422, 0.4807], ["N", "2i", 0.3049, 0.2139, 0.8004], ["N", "2i", 0.2977, 0.1383, 0.1993], ["H", "2i", 0.1675, 0.7499, 0.5218], ["H", "2i", 0.1675, 0.6799, 0.3992], ["H", "2i", 0.1606, 0.0109, 0.0888], ["H", "2i", 0.164, 0.0817, 0.6932], ["H", "2i", 0.1815, 0.2329, 0.5036], ["H", "2i", 0.483, 0.3096, 0.9093], ["Cl", "2i", 0.1919, 0.6619, 0.9723]], "relaxed_in": "r²SCAN+rVV10", "starting_structure": "a measured one from the Crystallography Open Database"}, "values": {"conductivity_W_per_m_K": null}, "ground_state": {"method": "r²SCAN+rVV10", "program": "dft", "energy_above_hull_meV_per_atom": 207, "magnetic_order": "none"}, "notes_on_the_results": {"notes": ["The conductivity isn't settled, since the calculation gives its phonons a mean width of 14.3% of their frequencies, which is too wide for the method, whose limit is 8%. That width may be the method's error, since the crystal has stiff bonds, with phonons up to 3490 cm⁻¹, and where such bonds swing, as in a molecular ion, this method can overstate four-phonon scattering. Without four-phonon scattering, whose calculated rates are unsure once they are so high, the mean width would be 4.1%. The fitted force constants give no imaginary phonon.", "Much of the heat would pass by tunnelling between modes, which this method overestimates in a crystal of weakly bound layers, chains or molecules. The solution itself came to 1.30 W/(m K), as a mean over directions. That and the figures below may be far off, and count as no values. In our tests, crystals that were too anharmonic mostly came out at 0.4 to 0.9 times their measured conductivities, but CuI at 4 times. The force constants were fitted to the forces in 142 randomly displaced supercells, with Born charges found by perturbation theory with r²SCAN.", "By direction, the solution came to 1.66 W/(m K) along a, 1.20 along b and 1.24 along c, and its principal values are 0.64, 1.44 and 1.83. The lowest lies 37° from the normal to a and b. The lowest isn't settled, since much of it is tunnelling between modes, which this method overestimates across weakly bound layers or chains.", "The heat capacity is 2.69 MJ/(m³ K). In displacements as large as classical thermal motion's, the cubic forces are 20% of the harmonic ones. The strongest bonds set that figure, which says little of a loosely held atom. Over all the modes, most of which carry little heat, the phonons' widths are on average 14.3% of their frequencies, and would be 4.1% without four-phonon scattering. Four-phonon collisions make 34% of the scattering of those that carry the heat.", "Half of the heat is carried by phonons below 43 cm⁻¹, and nine tenths below 117, in a spectrum that reaches 3490 and whose widest gap runs from 1651 to 2439. Half is carried by free paths of over 4.2 nm, in modes that hold 0.60% of the heat capacity. Half is carried by phonons that are faster than 2.2 km/s, and half by those that live longer than 1.7 ps. These medians follow whichever modes still carry the heat, so more scattering can raise them.", "By frequency, in steps of 20 cm⁻¹ from zero, the shares of the heat are 13, 30, 29, 13, 3, 2, 1, 2 and 1%, with 5% above 180. By branch, counted from the lowest at each wavevector, the first 6 carry 18, 26, 22, 9, 9 and 2%, and the other 108 together 14%.", "These are the 8 modes with the largest shares of the heat on this mesh of 147 wavevectors, each with its number of equivalent wavevectors, its frequency, speed and lifetime, and their joint share: branch 3 at q = (1/7, 0, 0), ×2, 43 cm⁻¹, 4.9 km/s, 3.9 ps, 6.2%; branch 2 at q = (0, 1/7, 0), ×2, 20 cm⁻¹, 2.6 km/s, 13 ps, 4.5%; branch 2 at q = (0, 0, 1/3), ×2, 21 cm⁻¹, 2.6 km/s, 7.1 ps, 4.1%; branch 3 at q = (0, 1/7, 0), ×2, 36 cm⁻¹, 5.3 km/s, 2.8 ps, 4.0%; branch 3 at q = (1/7, 1/7, 0), ×2, 36 cm⁻¹, 3.5 km/s, 3.9 ps, 3.0%; branch 1 at q = (1/7, 1/7, 0), ×2, 18 cm⁻¹, 2.3 km/s, 6.9 ps, 2.2%; branch 1 at q = (0, 1/7, 0), ×2, 12 cm⁻¹, 2.2 km/s, 9.2 ps, 2.2%; branch 2 at q = (1/7, 0, 0), ×2, 24 cm⁻¹, 2.7 km/s, 4.3 ps, 2.0%. The modes nearest Γ also stand for the longer waves that the mesh misses, so their shares, and those of the lowest frequencies, depend on the mesh. The four-phonon rates are sampled at random, so the lifetime and share of a mode that is scattered mostly that way can be far off.", "It would be 22% higher without four-phonon scattering, the same with one isotope of each element, and the same by relaxation times. Tunnelling between modes gives 72% of it, or 0.93 W/(m K), which is left out of the shares of the heat above. Our own correction for the longest sound waves, which phono3py's mesh samples poorly, gives 5% of the conductivity. In grains of 100 nm, whose walls scatter every phonon, it is 1.27 W/(m K), or 98% as much. That includes 0.93 W/(m K) of tunnelling, which was calculated again with the walls' scattering added to the modes' widths. Of the heat in those grains, tunnelling aside, half is carried below 43 cm⁻¹ and nine tenths below 128, and the lowest three branches carry 63%. Tunnelling isn't calculated again for the mean values without four-phonon scattering and with one isotope of each element, but is held at 0.93 W/(m K).", "By the fitted force constants, the lowest optical mode at Γ is 43 cm⁻¹, moving the atoms mostly along a, with 42% of its kinetic energy on Cd, 29% on O and 11% on P; and the lowest mode of the waves that double the cell, at q = (0, 0, 1/2), is 18 cm⁻¹, with 36% of its kinetic energy on Cd, 20% on O, 14% on C and 11% on Cl. Under 40 cm⁻¹ the fit can be off by tens of cm⁻¹, and can hide a weak instability. A mode can be low because its atoms are heavy, so these shares needn't show which atom is held most loosely.", "At 600 K its phonons are strongly damped. Heat then also shifts their frequencies, which is left out, and can change the value by a third or more. The widths and the four-phonon share may be too high, and the conductivity too low, since the crystal has stiff bonds, with phonons up to 3490 cm⁻¹, and where such bonds swing, as in a molecular ion, this method can overstate four-phonon scattering. Hydrogen's zero-point motion is large, and its effect on the force constants is left out. In our test, r²SCAN gave LiH 1.5 times its measured conductivity, and NaH 3 times a pressed pellet's.", "In its harmonic spectrum, by frozen waves, a mode at Γ or on the zone's boundary is too soft, beside the calculation's noise, to be sure of its frequency or that it's real."]}, "run_times": {"this_property": ["Drawing of randomly displaced supercells: 10 s on 4 vCPUs (Intel Xeon).", "r²SCAN+rVV10 single point, 146 runs: from 9 s (114 atoms, 2 k-points) to 62 s (190 atoms, 4 k-points) on 16 vCPUs, summing to 56 min.", "r²SCAN DFPT permittivity and Born charges with their ground state (38 atoms, 24 k-points, further k-points of its own for the field's response): 42 s on 16 vCPUs (Intel Xeon).", "phono3py and FourPhonon, phonon Boltzmann transport with three-phonon scattering and randomly sampled four-phonon processes, after a fit of force constants to given forces (38 atoms, 147 three-phonon q-points): 55 min on 32 vCPUs (AMD EPYC).", "Together these used 45 vCPU-hours."]}}